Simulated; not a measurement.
{"title": "PF₅ breaking the last Si–O back bond of (*O)SiF₃, on α-quartz SiO₂(0001) with 9.7 geminal silanols per nm² (after 1 HF)", "sort": "cleavage of the last back bond", "process": "chemical etching, by neutral molecules or atoms in a vacuum, with no ions, light or solvent", "equation": "(*O)SiF₃ + PF₅(g) → *OPF₄ + SiF₄(g)", "notation": "A star marks an atom that is bound to the rest of the solid, a dot a dangling bond, and (g) one molecule or atom in the gas.", "surface": "α-quartz SiO₂(0001) with 9.7 geminal silanols per nm². On the reacting Si atom, F and F took the place of OH and OH. The surface had already been through (*O)₂SiF₂ + HF(g) → (*O)SiF₃ + *OH. Each earlier step gave the lowest such product that a search found, whatever its barrier.", "molecules": ["PF₅, phosphorus pentafluoride"], "series": [{"series": "A molecule breaks one of a surface atom's bonds (the proton's relay: none; the surface: α-quartz SiO₂(0001) with 9.7 geminal silanols per nm²; the site: 1; the bond: to *O (a back bond); the atom's end groups: F₃; the atom's bonds to the solid: 1; the earlier steps: 1 × HF)", "what_changes": "the etchant", "here": "PF₅"}, {"series": "A molecule breaks one of a surface atom's bonds (the etchant: PF₅; the proton's relay: none; the surface: α-quartz SiO₂(0001) with 9.7 geminal silanols per nm²; the site: 1; the atom's end groups at first: F₂; the kind of bond: one to the solid; the earlier steps' gas: HF)", "what_changes": "the number of earlier steps on that atom", "here": "1, (*O)SiF₃, bond to *O (a back bond)"}], "method": {"slab": "The slab was cut from the bulk crystal, with five planes of Si. Its lowest layers are held at the bulk's places, and their cut bonds are capped with OH. Its top was annealed with the learned potential PET-MAD-S 1.6, and r²SCAN+rVV10 then chose among several forms. For this record DFT relaxed all but the 56 held atoms of the slab's 147 (Si₃₅H₂₇O₈₂F₃), in a periodic cell of 12.88 by 12.88 Å at 120° (1.44 nm²) that is 27.5 Å high. The cell's sides and the held atoms' places were set beforehand, with our DFT code, another plane-wave PAW code.", "dft": "Plane-wave PAW DFT in VASP 6.6.1, with a cutoff of 500 eV, the Γ point alone, Gaussian smearing of 0.01 eV and a dipole correction. Each gas is one molecule in a box, at the same cutoff. The PAW datasets are VASP's F_GW_new, H_GW, O_GW_new, P_h and Si, whose projectors are applied in real space on slabs. Structures were converged on r²SCAN+rVV10's own forces, to 0.03 eV/Å unless a doubt says otherwise, by our optimiser, in which a learned potential only chooses the next point. Each energy is then a single point from a fresh start, with its total moment held at a whole number. Where a closed shell on a slab had orbitals that polarise easily, or a narrow gap, a start with opposed moments was tried too, and a triplet if that won, if the gap was narrow or, in r²SCAN+rVV10, if one atom had filled and empty levels close together. A molecule with a small gap was tried at other total moments. Other methods began from r²SCAN+rVV10's moments, and on a slab kept an open shell's total. The lowest state is given, and that search can miss a lower one. The values in HSE06-D3(BJ), rev-vdW-DF2 and RPBE are such single points on r²SCAN+rVV10's structures, and not those methods' own minima or saddles. RPBE has no dispersion term, so can put a state that dispersion binds, as it does a large adsorbed molecule, far too high. Short launches in RPBE start each run, seed its spins, and print the charges of r²SCAN+rVV10's orbitals, which they then hold still. Their energies and forces, of which VASP can warn, aren't used. HSE06's exact exchange is on VASP's coarser grid (PRECFOCK = Fast), which by an estimate puts about 1% of such cases off by 0.02 to 0.05 eV, or over 10% of a small value.", "search": "Paths were searched with the potential PET-MAD (PET-MAD-S 1.6, learned from r²SCAN without spin), with D3(BJ) added. From 1 choice of reacting atoms it relaxed 167 poses with the bonds half made, tried to climb from 20 of them to saddles, and drove the bonds from 16 other starts, and found 7 paths, repeats included. 3 of the lowest paths were then tried in DFT. The record gives one that runs downhill from the gas if there is one, and otherwise the lowest, preferring those without side reactions. Each saddle has a negative curvature in DFT, and was followed down on both sides. A lower path, or another reaction altogether, may exist. Any barrier between the gas and the path's start wasn't searched for in DFT. Beside those counts, a second search from 29 new starts, with another learned potential, offered DFT no further path. The lowest product was also sought by a second search, from new starts.", "clusters": "A value “on a cluster” is the slab's in HSE06-D3(BJ), plus the named method's less HSE06-D3(BJ)'s on H17F8O6PSi6, which is cut from each structure around the reacting atoms, with H on its 13 cut bonds. A gas is its own cluster. Those runs are PySCF's, all-electron and scalar-relativistic (X2C), with density fitting and no counterpoise correction. The functionals are in x2c-TZVPPall with added diffuse functions, and the VV10 and rVV10 terms are evaluated on densities that were converged without them. Whatever the cluster leaves out, such as most of a molecule's binding by dispersion, stays the hybrid's. As a test of the cut, the change from r²SCAN+rVV10 to HSE06-D3(BJ) in the reaction energy differs by 0.04 eV between cluster and slab, or 18% of that value. In six steps of deposition, ωB97M-V's values on a cluster lay a mean 0.07 eV (6%) from its values on the whole slab in our DFT code, mostly binding more, and 0.19 eV (25%) for one adsorption.", "zero_point_terms": "They are harmonic, from the vibrations of 12 atoms at and around the reacting bonds, with all the others held. DFT's are from central differences of 0.03 Å, which soften the turning of an X–H, so that a free H₂'s or HF's reads up to about 200i cm⁻¹. "}, "known_errors": ["Where 17 saddles from the same search were set against experiments, mostly for small molecules on silicon and metals, r²SCAN+rVV10's energy from the gas was off by 0.38 eV on average (70% of their mean size), and too low in 16. Against seven measured activation energies of eliminations from silanes, halodisilanes and germanes in the gas, r²SCAN+rVV10 with zero-point terms was off by 0.18 eV on average (8%), and missed our mark on the changes between like reactions (0.28 eV off, or about 100% of their mean size). On those molecules ωB97M-V (7%) and CCSD(T) (5%) met our marks. The highest step of one atom's removal didn't predict the measured activation energies of eight whole etches of Si and SiO₂, and missed our mark. Three of those, all by halogens or their atoms, had a stage for which no path to a stable product was found, and the other five were off by 0.8 eV on average (about 80%). These checks, and any counts of repeated searches, are from calculations in our DFT code, another code. The quickest 26 of 28 steps that were searched afresh in both codes had the same sort of outcome, though in one a search found only a part of the path. Their r²SCAN+rVV10 barriers and other energies differed by a mean 0.018 eV (under 2%), and by at most 0.05 eV but for two reaction energies (0.13 and 0.28 eV), whose searches probably found different products. The other 2 weren't compared.", "In a random 44 steps with a whole barrier, a harder search from another seed moved that by a mean 0.04 eV (3%), and lowered no highest saddle by over 0.05 eV, but in two it found only a barrier 0.3 or 0.5 eV (5 or 48%) higher. Of eight with a partial or stray path, it lowered one by 1.05 eV (75% of those barriers' mean). Of 11 with no barrier, it gave a saddle in one. ", "Energies are electronic ones, extrapolated to no smearing, with no zero-point, thermal or entropy terms and no spin–orbit coupling. They hold for this slab and coverage, and the slab's size wasn't varied for this case.", "A surface that earlier steps prepared may not be in its lowest form. "], "doubts": ["Some of these results are doubtful; see the notes after them."], "reacting_bonds": {"mechanism_searched": "The reacting Si atom gains F, and the O atom from which it parts gains PF₄.", "site_and_mechanism": "directly", "bonds_to_form": ["Si85–F149", "O78–P148"], "bonds_to_break": ["F149–P148", "Si85–O78"]}, "outcome": "Two saddles were found on the path.", "values": [{"quantity": "barrier, for a part of the step", "definition": "The energy of saddle 1 less that of the adsorbed complex. It's the path's largest rise from a minimum to a later saddle. The path itself starts 0.09 eV above the latter, and no barrier between those two was calculated.", "eV": {"r²SCAN+rVV10": 2.91, "HSE06-D3(BJ)": 3.18, "rev-vdW-DF2": 3.09, "RPBE": 4.29, "ωB97M-V on a cluster": 3.07}}, {"quantity": "saddle's energy from the gas, for a part of the step", "definition": "The energy of saddle 1 less that of the reactants apart. It's negative where the saddle lies below the gas's level.", "eV": {"r²SCAN+rVV10": 2.57, "HSE06-D3(BJ)": 2.99, "rev-vdW-DF2": 2.9, "RPBE": 4.88, "ωB97M-V on a cluster": 2.81}}, {"quantity": "reverse barrier, for a part of the step, with further reactions", "definition": "The energy of saddle 1 less that of the path's end. It's the largest such rise on the way back from the path's end. It isn't that of the equation as written, since other bonds have changed too (in the path's end, F144–P148 formed).", "eV": {"r²SCAN+rVV10": 1.09, "HSE06-D3(BJ)": 1.14, "rev-vdW-DF2": 1.05, "RPBE": 1.14, "ωB97M-V on a cluster": 1.05}}, {"quantity": "largest rise, for a part of the step", "definition": "Each method's own largest rise from one state to a later one, between the reactants and the products, among the states that it calculated. In r²SCAN+rVV10 it's from the adsorbed complex to saddle 1.", "eV": {"r²SCAN+rVV10": 2.91, "HSE06-D3(BJ)": 3.18, "rev-vdW-DF2": 3.09, "RPBE": 4.88, "ωB97M-V on a cluster": 3.07}}, {"quantity": "adsorption energy", "definition": "The energy of the adsorbed complex less that of the reactants apart. It's negative where the gas binds, before it reacts. Only places near the reacting sites were searched.", "eV": {"r²SCAN+rVV10": -0.34, "HSE06-D3(BJ)": -0.19, "rev-vdW-DF2": -0.19, "RPBE": 0.59, "ωB97M-V on a cluster": -0.26}}, {"quantity": "reaction energy, with further reactions", "definition": "The energy of the products apart less that of the reactants apart. It's negative where the step releases energy. The surface after was relaxed from this path's end, and may not be in its lowest form. It isn't that of the equation as written, since other bonds have changed too (in the surface after the step, O77–P148 formed).", "eV": {"r²SCAN+rVV10": -0.24, "HSE06-D3(BJ)": -0.25, "rev-vdW-DF2": -0.29, "RPBE": 0.04, "ωB97M-V on a cluster": -0.22}}, {"quantity": "reaction energy to the lowest product found", "definition": "The same equation's energy, to the lowest product of a separate search over sites and conformers, which a learned potential proposed and DFT relaxed. No path to that product was calculated. This case's series take this value. Its route or site: directly. In it O78 is bonded to P148 and Si66; P148 is bonded to F152, O78, F151, F153 and F150.", "eV": {"r²SCAN+rVV10": 0.16, "HSE06-D3(BJ)": 0.19, "rev-vdW-DF2": 0.15, "RPBE": 0.2}, "agreement": "The slab's 3 methods with dispersion agree on the sign, and span 0.04 eV, or 25% of r²SCAN+rVV10's value. RPBE, without dispersion, has the same sign as r²SCAN+rVV10."}, {"quantity": "reaction energy before anything leaves, with further reactions", "definition": "The energy of the path's end less that of the reactants apart. It isn't that of the equation as written, since other bonds have changed too (in the path's end, F144–P148 formed).", "eV": {"r²SCAN+rVV10": 1.48, "HSE06-D3(BJ)": 1.85, "rev-vdW-DF2": 1.85, "RPBE": 3.74, "ωB97M-V on a cluster": 1.76}}, {"quantity": "desorption energy of what leaves, with further reactions", "definition": "The energy of the products apart less that of the path's end. It includes the surface's relaxation afterwards, and no barrier to it was searched for. It isn't that of the equation as written, since other bonds have changed too (in the surface after the step, O77–P148 formed; in the path's end, F144–P148 formed).", "eV": {"r²SCAN+rVV10": -1.73, "HSE06-D3(BJ)": -2.1, "rev-vdW-DF2": -2.15, "RPBE": -3.69, "ωB97M-V on a cluster": -1.98}}], "notes": ["Where two minima follow each other on the path, the saddle between them wasn't located. They can differ in conformation or in bonding.", "No rate is given, since the barrier or the vibrations that were calculated don't support one."], "states": {"about": "All of these are r²SCAN+rVV10's, unless a key names another method. An atom's number is its place in the cell, and a bonded neighbour is any atom within about 1.3 times the sum of the covalent radii, which at a saddle can be a mere contact. Energies count from the surface before the step, with any arriving gas far away. An imaginary wavenumber is from DFT's curvature along a direction that the optimiser's model gave, so its size is roughly a lower limit. A slab's gap and edges are those of the whole thin slab at its k-points, surface states and underside included, so they aren't the material's own. Where a molecule has no bound empty level, its LUMO is a state of its box. The dipole is the whole cell's, and is positive where its positive end is on top. Bader's charges are from VASP's smooth valence density, in basins that critic2 found, and in tests lay up to 0.23 e from those of our DFT code (about 6% of Si's, and 10% of H's). ", "in_order": [{"state": "the surface before the step", "is": "a minimum", "lengths_Å": {"Si85–O78": 1.58}, "bonded_neighbours_Å": {"O78": "Si85 1.58, Si66 1.62", "Si85": "F145 1.57, F146 1.58, F144 1.60, O78 1.58"}, "bader_charges_e": {"O78": -1.63, "Si85": 3.28}, "gap_eV": {"r²SCAN+rVV10": 6.26, "HSE06-D3(BJ)": 7.45}, "band_edges_from_the_vacuum_eV": {"r²SCAN+rVV10": {"highest_filled": -8.18, "lowest_empty": -1.93}, "HSE06-D3(BJ)": {"highest_filled": -9.12, "lowest_empty": -1.67}}, "dipole_e_Å": -0.07, "angles_deg": {"Si85–O78–Si66": 161}}, {"state": "the arriving gas", "is": "a molecule of PF₅", "lengths_Å": {"F149–P148": 1.54}, "bonded_neighbours_Å": {"P148": "F149 1.54, F152 1.54, F151 1.54, F153 1.58, F150 1.58", "F149": "P148 1.54"}, "bader_charges_e": {"P148": 3.9, "F149": -0.78}, "homo_lumo_gap_eV": {"r²SCAN+rVV10": 9.72, "HSE06-D3(BJ)": 10.9}}, {"state": "the adsorbed complex", "is": "a minimum off the path, the lowest that was found with the gas whole, which may lie at another site", "energy_eV": -0.34, "lengths_Å": {"F149–P148": 1.57, "P148–O132": 2.15, "F153–H128": 1.83}, "bonded_neighbours_Å": {"H128": "O122 0.97", "O132": "H138 0.97, Si86 1.67, P148 2.15", "P148": "F152 1.54, F149 1.57, F150 1.57, F151 1.59, F153 1.61, O132 2.15", "F149": "P148 1.57", "F153": "P148 1.61"}, "bader_charges_e": {"H128": 0.69, "O132": -1.45, "P148": 3.85, "F149": -0.78, "F153": -0.8, "sum over the atoms from the gas": -0.1}, "gap_eV": {"r²SCAN+rVV10": 6.2, "HSE06-D3(BJ)": 7.41}, "dipole_e_Å": -0.36, "other_bonds_since_the_reactants": "O132–P148 formed"}, {"state": "the path's start", "is": "a minimum", "energy_eV": -0.25, "lengths_Å": {"Si85–F149": 4.2, "O78–P148": 4.75, "F149–P148": 1.54, "Si85–O78": 1.59}}, {"state": "saddle 1", "is": "a saddle", "energy_eV": 2.57, "lengths_Å": {"Si85–F149": 2.03, "O78–P148": 1.89, "F149–P148": 1.64, "Si85–O78": 1.78}, "angles_deg": {"P148–F149–Si85": 101, "O78–Si85–F149": 74, "F149–P148–O78": 81, "Si85–O78–P148": 102}, "bonded_neighbours_Å": {"O78": "Si66 1.76, Si85 1.78, P148 1.89", "Si85": "F145 1.57, F146 1.58, F144 1.62, F149 2.03, O78 1.78, O77 2.10", "P148": "F151 1.55, F152 1.56, F150 1.60, F153 1.60, F149 1.64, O78 1.89", "F149": "P148 1.64, Si85 2.03"}, "bader_charges_e": {"O78": -1.57, "Si85": 3.28, "P148": 3.86, "F149": -0.81}, "gap_eV": {"r²SCAN+rVV10": 6.09, "HSE06-D3(BJ)": 7.31}, "dipole_e_Å": -0.19, "other_bonds_since_the_reactants": "O77–Si85 formed"}, {"state": "intermediate 1", "is": "a minimum", "energy_eV": 2.42, "lengths_Å": {"Si85–F149": 1.77, "O78–P148": 1.76, "F149–P148": 1.79, "Si85–O78": 1.91}, "other_bonds_since_the_reactants": "O77–Si85 formed"}, {"state": "intermediate 2", "is": "a minimum", "energy_eV": 2.09, "lengths_Å": {"Si85–F149": 1.7, "O78–P148": 1.65, "F149–P148": 1.9, "Si85–O78": 2.96}, "other_bonds_since_the_reactants": "O77–Si85 formed"}, {"state": "saddle 2", "is": "a saddle", "energy_eV": 2.27, "lengths_Å": {"Si85–F149": 1.61, "O78–P148": 1.62, "F149–P148": 2.67, "Si85–O78": 3.22}, "angles_deg": {"P148–F149–Si85": 107, "O78–Si85–F149": 74, "F149–P148–O78": 92, "Si85–O78–P148": 86}, "bonded_neighbours_Å": {"O78": "P148 1.62, Si66 1.67", "Si85": "F146 1.60, F149 1.61, F144 1.62, F145 1.63, O77 1.84", "P148": "F152 1.53, F151 1.56, F153 1.59, F150 1.60, O78 1.62", "F149": "Si85 1.61"}, "bader_charges_e": {"O78": -1.55, "Si85": 3.3, "P148": 3.84, "F149": -0.83}, "gap_eV": {"r²SCAN+rVV10": 5.91, "HSE06-D3(BJ)": 7.2}, "dipole_e_Å": -0.4, "other_bonds_since_the_reactants": "O77–Si85 formed"}, {"state": "the path's end", "is": "a minimum", "energy_eV": 1.48, "lengths_Å": {"Si85–F149": 1.67, "O78–P148": 1.63, "F149–P148": 3.3, "Si85–O78": 3.16}, "bonded_neighbours_Å": {"O78": "P148 1.63, Si66 1.64", "Si85": "F146 1.62, F145 1.64, F149 1.67, F144 1.72, O77 1.65", "P148": "F152 1.57, F151 1.58, F150 1.60, F153 1.60, F144 1.88, O78 1.63", "F149": "Si85 1.67"}, "bader_charges_e": {"O78": -1.56, "Si85": 3.3, "P148": 3.86, "F149": -0.83}, "gap_eV": {"r²SCAN+rVV10": 6.17, "HSE06-D3(BJ)": 7.35}, "dipole_e_Å": -0.35, "other_bonds_since_the_reactants": "O77–Si85, O123–H142, O136–H147 and F144–P148 formed, and O77–H147 and O136–H142 parted"}, {"state": "the surface after the step", "is": "a minimum", "lengths_Å": {"O78–P148": 1.65}, "bonded_neighbours_Å": {"O78": "Si66 1.61, P148 1.65", "P148": "F150 1.62, F152 1.62, F153 1.64, F151 1.66, O78 1.65, O77 1.65"}, "bader_charges_e": {"O78": -1.57, "P148": 3.86}, "gap_eV": {"r²SCAN+rVV10": 6.16, "HSE06-D3(BJ)": 7.36}, "band_edges_from_the_vacuum_eV": {"r²SCAN+rVV10": {"highest_filled": -8.23, "lowest_empty": -2.08}, "HSE06-D3(BJ)": {"highest_filled": -9.18, "lowest_empty": -1.81}}, "dipole_e_Å": -0.21, "other_bonds_since_the_reactants": "O77–P148, O123–H142 and O136–H147 formed, and O77–H147 and O136–H142 parted"}, {"state": "the leaving gas", "is": "a molecule of SiF₄", "lengths_Å": {"Si85–F149": 1.56}, "bonded_neighbours_Å": {"Si85": "F146 1.56, F145 1.56, F144 1.56, F149 1.56", "F149": "Si85 1.56"}, "bader_charges_e": {"Si85": 3.3, "F149": -0.82}, "homo_lumo_gap_eV": {"r²SCAN+rVV10": 10.5, "HSE06-D3(BJ)": 11.51}}]}, "structures": {"about": "Positions in Å of the reacting groups and the atoms that hold them, with the vacuum along +z. The minima and saddles are r²SCAN+rVV10's. The slab is periodic in its plane, so two bonded atoms may be printed a cell apart.", "the path's start": "Si66 4.14 0.92 12.49; O77 1.24 -0.78 13.11; O78 3.75 -0.10 13.69; Si85 2.85 -0.95 14.68; F144 3.86 -1.21 15.92; F145 2.62 -2.46 14.30; F146 1.73 -0.16 15.48; P148 4.19 0.79 18.33; F149 3.81 -0.64 18.76; F150 5.58 0.26 17.78; F151 4.92 1.69 19.34; F152 3.87 1.35 16.93; F153 2.79 1.31 18.84", "saddle 1": "Si66 4.20 0.93 12.71; O77 1.24 -0.85 13.39; O78 3.49 0.21 14.16; Si85 2.84 -1.37 14.66; F144 4.10 -1.87 15.55; F145 3.23 -2.15 13.36; F146 1.70 -2.13 15.46; P148 3.00 1.31 15.62; F149 2.65 -0.15 16.27; F150 4.51 1.15 16.11; F151 2.59 2.05 16.93; F152 3.32 2.58 14.78; F153 1.52 1.26 15.02", "saddle 2": "Si66 4.29 1.08 12.58; O77 1.02 -1.36 13.76; O78 3.74 0.36 13.98; Si85 2.01 -2.10 15.12; F144 3.56 -1.95 15.59; F145 2.45 -3.14 13.95; F146 1.19 -3.15 16.00; P148 3.16 1.21 15.23; F149 1.58 -0.81 15.97; F150 4.45 0.78 16.06; F151 2.42 1.34 16.60; F152 3.56 2.66 14.97; F153 1.75 1.23 14.50", "the path's end": "Si66 4.30 1.12 12.57; O77 1.35 -1.39 13.53; O78 3.90 0.36 13.98; Si85 1.85 -1.78 15.06; F144 2.94 -0.72 15.86; F145 3.20 -2.57 14.56; F146 1.40 -3.04 15.96; P148 3.27 1.05 15.32; F149 0.65 -0.90 15.81; F150 4.66 0.88 16.09; F151 2.58 1.39 16.70; F152 3.53 2.55 14.94; F153 1.82 1.04 14.64"}, "notes_on_the_results": {"doubts": ["Si85–O78 parted between intermediate 1 and intermediate 2, where no saddle was located, so the saddles given are those of other parts of the step.", "The products apart lie below the path's end, so the surface or the molecule has rearranged, and the desorption energy is no plain binding energy.", "By the path's end, F144–P148 formed, and O77–H147 and O136–H142 parted too. The equation doesn't show that, and the energies include it.", "By the surface after the step, O77–P148 formed too. The equation doesn't show that, and the energies include it."]}, "run_times": ["search for the lowest product with the learned potential PET-MAD and D3(BJ), 2 runs (147 to 153 atoms): 991 to 1,083 s each on 16 vCPUs (AMD EPYC).", "relaxations with the learned potential PET-MAD and D3(BJ) (147 atoms): 961 s on 8 vCPUs (AMD EPYC).", "search for the step's paths with the learned potential PET-MAD and D3(BJ) (153 atoms): 10,773 s on 16 vCPUs (AMD EPYC).", "starts for a second search with the learned potential PET-MAD and D3(BJ) (153 atoms): 829 s on 8 vCPUs (AMD EPYC).", "searches for saddles and their ends with a learned potential, and not DFT (153 atoms): 168 s on one shared H100.", "first guesses at the step's saddles with the learned potential PET-MAD and D3(BJ) (153 atoms): 909 s on 16 vCPUs (AMD EPYC).", "relaxations with a learned potential, and not DFT (148 atoms): 49 s on one shared H100.", "checks of the proposed structures with the learned potential PET-MAD and D3(BJ) (153 atoms): 57 s on 8 vCPUs (AMD EPYC).", "single points of a molecule or a capped cluster in HSE06-D3(BJ), ωB97M-V, r²SCAN+rVV10, in a triple-zeta basis, in PySCF, 2 runs (32 to 33 atoms): 429 to 430 s each on 16 vCPUs (AMD EPYC).", "single points of a molecule or a capped cluster in HSE06-D3(BJ), ωB97M-V, r²SCAN+rVV10, in a triple-zeta basis, in PySCF, 2 runs (5 to 6 atoms): 41 to 47 s each on 8 vCPUs (AMD EPYC, Intel Xeon).", "single points of a molecule or a capped cluster in HSE06-D3(BJ), ωB97M-V, r²SCAN+rVV10, in a triple-zeta basis, in PySCF, 4 runs (38 atoms): 434 to 670 s each on 32 vCPUs (AMD EPYC, Intel Xeon)."]}